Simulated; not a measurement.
{"formula": "Mg14MnFeO16", "space_group": "Pmmm", "property": "magnetic ground state among collinear orders", "method": {"name": "r²SCAN+U (U = 1.7 eV on Mn and 2.5 eV on Fe)", "program": "dft", "known_error": "On oxides and halides with a U in our tests, it told rightly whether a magnet has a net moment or is an antiferromagnet in 158 of 184, missed measured ordered moments by 0.3 μB on average, and gave an order to 10 of 11 that really have none. Its competing phases and elements may have used any of our builds. Put on one zero, their energies agreed within 0.13 meV per atom in nine of ten, but about one magnetic run in fifty ended in another state."}, "notes": ["The moments are spins alone, and a site's is that within a sphere whose radius is about 0.4 of its atom's shortest bond.", "A label such as O7 counts that element's sites, in the structure's order.", "In our tests on oxides, the gap in r²SCAN with a U missed measured ones by 0.5 eV on average, and was about as often too wide as too narrow."], "caution": "Some of these results are doubtful; see the notes after them.", "values": {"magnetic_order": "antiferromagnetic", "kind_of_order_is_decided_in_this_method": true, "net_moment_μB_per_formula_unit": 0.0, "site_moments_μB": {"Mn": [4.15, -4.15], "Fe": [3.39, -3.39], "O7": [0.04, -0.04], "O8": [0.03, -0.03]}, "list_of_orders": [{"order": "the ground state's order (spins opposed in all of the Fe–Mn pairs at 4.22 Å, all of the Mn–Mn pairs at 4.24 Å, all of the Fe–Fe pairs at 4.24 Å and none of the Mn–Mn pairs at 8.48 Å)", "energy_meV_per_magnetic_atom": -61}, {"order": "spins opposed in all of the Fe–Mn pairs at 4.22 Å, all of the Mn–Mn pairs at 4.24 Å, all of the Fe–Fe pairs at 4.24 Å and all of the Mn–Mn pairs at 8.48 Å", "energy_meV_per_magnetic_atom": -61}, {"order": "spins opposed in half of the Fe–Mn pairs at 4.22 Å, all of the Mn–Mn pairs at 4.24 Å, all of the Fe–Fe pairs at 4.24 Å and none of the Mn–Mn pairs at 8.48 Å", "energy_meV_per_magnetic_atom": -46}, {"order": "Fe opposed to Mn (spins opposed in all of the Fe–Mn pairs at 4.22 Å, none of the Mn–Mn pairs at 4.24 Å, none of the Fe–Fe pairs at 4.24 Å and none of the Mn–Mn pairs at 8.48 Å)", "energy_meV_per_magnetic_atom": -36}, {"order": "parallel spins", "energy_meV_per_magnetic_atom": 0}]}, "structure": {"cell": {"a": 4.243, "b": 8.442, "c": 8.485}, "sites": [["Mg", "1a", 0, 0, 0], ["Mg", "1e", 0, 0.5, 0], ["Mg", "2o", 0.5, 0.2507, 0], ["Mg", "2p", 0.5, 0.2521, 0.5], ["Mg", "2s", 0.5, 0, 0.2476], ["Mg", "2t", 0.5, 0.5, 0.2501], ["Mg", "4u", 0, 0.2513, 0.2473], ["Mn", "1c", 0, 0, 0.5], ["Fe", "1g", 0, 0.5, 0.5], ["O", "1b", 0.5, 0, 0], ["O", "1d", 0.5, 0, 0.5], ["O", "1f", 0.5, 0.5, 0], ["O", "1h", 0.5, 0.5, 0.5], ["O", "2m", 0, 0.2497, 0], ["O", "2n", 0, 0.2558, 0.5], ["O", "2q", 0, 0, 0.2427], ["O", "2r", 0, 0.5, 0.2415], ["O", "4v", 0.5, 0.2496, 0.251]], "relaxed_in": "r²SCAN+U (U = 1.7 eV on Mn and 2.5 eV on Fe)", "starting_structure": "a calculated one from the Materials Project"}, "ground_state": {"method": "r²SCAN+U", "program": "dft", "energy_above_hull_meV_per_atom": 13}, "notes_on_the_results": {"notes": ["By their coarse meshes of k-points, the list's energies can be several meV off.", "The lowest calculated mixture of competing phases rests on the fitted energy of Fe, with which that metal's compounds are usually off by 0.1 eV for each of its atoms, and seldom by over 0.3. Alloys and other metal-rich compounds of Fe are left out in r²SCAN+U, and one of them might lower the mixture.", "Spins are opposed in all of the Fe–Mn pairs at 4.22 Å and in all of the Fe–Fe pairs at 4.24 Å. The spins form alternating (120) layers, 3.0 Å apart. The pairs that O bridges at over 140° are Fe–O–Mn at 4.22 Å (180°), all opposed; Fe–O–Fe at 4.24 Å (180°), all opposed; and Mn–O–Mn at 4.24 Å (180°), all opposed.", "This is the lowest state found from 13 collinear starts. The list's distances and energies, per Mn or Fe atom, are from rougher runs with fewer k-points, on the structure relaxed from parallel spins. With the full k-points, and relaxed only where that promised a gain, this state lies 61 meV per Mn or Fe atom below parallel spins. Relaxing this order promised next to no gain, so its structure is the one to which the parallel start relaxed. The list leaves out further states, from −46 up.", "The electrons with a U may settle in several states, and this is the lowest that a search found in this cell."]}}